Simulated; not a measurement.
{"formula": "BaTiO3", "space_group": "P4mm", "property": "a dopant's or impurity's charge states, levels and formation energy", "of": {"defect": "Pt on Ti's site"}, "series": ["Guests on Ti's site in BaTiO3 (P4mm)", "Pt on Ti's site in different crystals"], "results": {"r²SCAN": {"method": {"name": "r²SCAN supercell at one k-point, searched from several starting structures in PBEsol, corrected for its size, and set against HSE06's band edges", "program": "VASP 6.6.1 for the supercells and the alignment of the band edges, and our DFT code for the host's permittivities, gap in HSE06 and competing phases, with our own scripts for the search, the relaxations and the size correction", "known_error": "As it's run here, against 33 measured levels of 4d and 5d metals on a site (21 in Si or Ge), this method was 0.18 eV off on average, or 14% of the gap (35% at worst), and mostly too high, where guessing mid-gap is 26% off. Any that it didn't find in the gap (5) count as at its edge. That passed our mark. The tests of the method as it's run here weren't blind: the calculation, and our rules for which values count, were refined after results on those cases had been seen, though nothing was fitted to them. Formation energies were checked only for 8 interstitial 3d metals in Si, and were 0.43 eV (16%) from measured ones on average, and mostly too low.", "formation_energies": "They are VASP's, all lowered by 0.02 eV, which is our DFT code's difference from it on single points at a charge of 0, each with its own elements. That is because VASP's PAW files here are lighter. At a charge of +3 the shifted energy still lies about 0.17 eV above our DFT code's."}, "values": {"host_band_gap_in_HSE06_eV": 3.31, "stable_charges": [3, 2, 1, 0, -1, -2], "transition_levels": [{"charges": "+3/+2", "above_valence_band_eV": 0.6, "below_conduction_band_eV": 2.7}, {"charges": "+2/+1", "above_valence_band_eV": 0.78, "below_conduction_band_eV": 2.52}, {"charges": "+1/0", "above_valence_band_eV": 0.9, "below_conduction_band_eV": 2.41}, {"charges": "0/-1", "above_valence_band_eV": 2.55, "below_conduction_band_eV": 0.76}, {"charges": "-1/-2", "above_valence_band_eV": 2.75, "below_conduction_band_eV": 0.56}], "formation_energy_with_fermi_level_at_valence_band_top_eV": {"+3": -2.13, "+2": -1.52, "+1": -0.74, "0": 0.16, "-1": 2.71, "-2": 5.46}, "formation_energy_with_fermi_level_in_mid_gap_eV": 0.16, "growth_for_these_energies": {"favours_the_defect": "most", "chemical_potentials_from_elements_at_0_K_eV": {"Pt": -0.12, "Ti": -8.43}, "in_equilibrium_with": ["O₂ gas at 1000 K and 1 bar", "solid BaPt₂O₄ from our own calculations", "solid Ba₄PtTi₂O₁₀ from the Materials Project"]}, "unpaired_electrons": {"+3": 3, "+2": 2, "+1": 1, "0": 0, "-1": 1, "-2": 0}, "capture_of_a_carrier": {"charge_before": 1, "captures": "electron", "zero_phonon_line_eV": 2.41, "relaxation_energy_eV": 0.63, "mean_phonon_energy_meV": 76, "huang_rhys_factor": 8.4, "classical_barrier_to_nonradiative_capture_eV": 1.24, "emission_peak_if_radiative_eV": 1.77, "emission_width_at_300_K_eV": 0.54}}, "bader_charges": {"method": "Bader's partition of r²SCAN's density in our DFT code, on VASP's structures and spins, in units of e. They are usually much smaller than formal charges.", "by_the_cell's_charge": {"+3": {"guest": 2.04, "atom_that_it_replaces": 2.3, "nearest_neighbours": [{"element": "O", "count": 6, "mean_charge": -1.03, "in_the_perfect_crystal": -1.29}]}, "+2": {"guest": 1.93, "atom_that_it_replaces": 2.3, "nearest_neighbours": [{"element": "O", "count": 6, "mean_charge": -1.09, "in_the_perfect_crystal": -1.29}]}, "+1": {"guest": 1.78, "atom_that_it_replaces": 2.3, "nearest_neighbours": [{"element": "O", "count": 6, "mean_charge": -1.14, "in_the_perfect_crystal": -1.29}]}, "0": {"guest": 1.61, "atom_that_it_replaces": 2.3, "nearest_neighbours": [{"element": "O", "count": 6, "mean_charge": -1.19, "in_the_perfect_crystal": -1.29}]}, "−1": {"guest": 1.32, "atom_that_it_replaces": 2.3, "nearest_neighbours": [{"element": "O", "count": 6, "mean_charge": -1.2, "in_the_perfect_crystal": -1.29}]}, "−2": {"guest": 0.99, "atom_that_it_replaces": 2.3, "nearest_neighbours": [{"element": "O", "count": 6, "mean_charge": -1.21, "in_the_perfect_crystal": -1.29}]}}}, "second_code": {"method": "Our DFT code repeated the stable states in r²SCAN as single points on VASP's structures and spins, with its own PAW files and its own energies of the elements. It then searched each for a lower electronic state, with the spin free and the atoms held. The structures, the band edges, any change in a larger supercell and any hydrogen-like estimate are taken from the first calculation, so those aren't checked.", "levels_above_valence_band": {"(+3/+2)": {"VASP_eV": 0.6, "dft_eV": 0.66, "difference_as_percent_of_the_gap": 1.5}, "(+2/+1)": {"VASP_eV": 0.78, "dft_eV": 0.85, "difference_as_percent_of_the_gap": 1.9}, "(+1/0)": {"VASP_eV": 0.9, "dft_eV": 0.96, "difference_as_percent_of_the_gap": 1.8}, "(0/−1)": {"VASP_eV": 2.55, "dft_eV": 2.6, "difference_as_percent_of_the_gap": 1.5}, "(−1/−2)": {"VASP_eV": 2.75, "dft_eV": 2.7, "difference_as_percent_of_the_gap": -1.5}}, "formation_energy_from_the_elements_in_mid_gap": {"VASP_eV": 8.49, "dft_eV": 8.47, "difference_as_percent": -0.2}, "search_by_charge": {"+3": "It found no state more than 0.05 eV lower.", "+2": "It found no state more than 0.05 eV lower.", "+1": "It found no state more than 0.05 eV lower.", "0": "It found no state more than 0.05 eV lower.", "−1": "It found no state more than 0.05 eV lower.", "−2": "It found no state more than 0.05 eV lower."}}, "g0w0": {"method": "Our DFT code ran G₀W₀ from r²SCAN, without spin–orbit coupling, on the host's own cell, with a k-mesh of 4×4×4, and on the defect's closed shells, with the supercell's 60 sites and one k-point. A closed shell's quasiparticle gives the level with the atoms held, and our own code corrects that for the cell's size, taking its charge as a point. VASP's energy of the relaxation that follows is added where an electron leaves, and subtracted where one arrives. A level that takes several electrons at once is the mean of its steps. These levels weren't converged in the cell's size or checked against measurements, and a d or f level can depend strongly on the functional from which G₀W₀ starts.", "host's_gap_eV": 3.32, "levels": {"(+1/0)": {"r²SCAN's_level_as_percent_of_HSE06's_gap": 27, "G₀W₀'s_level_above_its_valence_band_eV": 0.52, "as_percent_of_its_gap": 16, "steps": [{"from_charge": 0, "to_charge": 1, "G₀W₀'s_level_with_the_atoms_held_eV": -0.05, "r²SCAN's_relaxation_energy_eV": 0.57}]}, "(0/−1)": {"r²SCAN's_level_as_percent_of_HSE06's_gap": 77, "G₀W₀'s_level_above_its_valence_band_eV": 2.69, "as_percent_of_its_gap": 81, "steps": [{"from_charge": 0, "to_charge": -1, "G₀W₀'s_level_with_the_atoms_held_eV": 3.65, "r²SCAN's_relaxation_energy_eV": 0.97}]}, "(−1/−2)": {"r²SCAN's_level_as_percent_of_HSE06's_gap": 83, "G₀W₀'s_level_above_its_valence_band_eV": 2.66, "as_percent_of_its_gap": 80, "steps": [{"from_charge": -2, "to_charge": -1, "G₀W₀'s_level_with_the_atoms_held_eV": 1.78, "r²SCAN's_relaxation_energy_eV": 0.88}]}}}}, "HSE06": {"method": {"name": "HSE06 supercell at one k-point, with the atoms relaxed from where r²SCAN left them after a search in PBEsol, and also from where the other hybrid did, and corrected for its size", "program": "Our DFT code, after the semilocal runs in VASP 6.6.1, with our own scripts for the search, the relaxations and the size correction", "known_error": "As it's run here, against 33 measured levels of 4d and 5d metals on a site (21 in Si or Ge), this method was 0.12 eV off on average, or 10% of the gap (32% at worst), and mostly too high, where guessing mid-gap is 26% off. Any that it didn't find in the gap (6) count as at its edge. That passed our mark. The tests of the method as it's run here weren't blind: the calculation, and our rules for which values count, were refined after results on those cases had been seen, though nothing was fitted to them."}, "values": {"host_band_gap_eV": 3.35, "stable_charges": null, "transition_levels": [{"charges": "+2/+1", "above_valence_band_eV": 0.48, "below_conduction_band_eV": 2.87}, {"charges": "+1/0", "above_valence_band_eV": 0.65, "below_conduction_band_eV": 2.7}, {"charges": "0/-2", "above_valence_band_eV": 2.46, "below_conduction_band_eV": 0.89}]}}, "DD-RSH-CAM": {"method": {"name": "DD-RSH-CAM supercell at one k-point, with the atoms relaxed from where r²SCAN left them after a search in PBEsol, and also from where the other hybrid did, and corrected for its size", "program": "Our DFT code, after the semilocal runs in VASP 6.6.1, with our own scripts for the search, the relaxations and the size correction", "known_error": "As it's run here, against 31 measured levels of 4d and 5d metals on a site (21 in Si or Ge), this method was 0.17 eV off on average, or 13% of the gap (32% at worst), and mostly too high, where guessing mid-gap is 25% off. Any that it didn't find in the gap (6) count as at its edge. That passed our mark. It gave no value for 2 more. The tests of the method as it's run here weren't blind: the calculation, and our rules for which values count, were refined after results on those cases had been seen, though nothing was fitted to them."}, "values": {"host_band_gap_eV": 4.31, "stable_charges": null, "transition_levels": [{"charges": "+1/0", "above_valence_band_eV": 1.04, "below_conduction_band_eV": 3.28}, {"charges": "0/-1", "above_valence_band_eV": 2.74, "below_conduction_band_eV": 1.58}, {"charges": "-1/-2", "above_valence_band_eV": 2.91, "below_conduction_band_eV": 1.41}], "capture_of_a_carrier": {"charge_before": -1, "captures": "hole", "zero_phonon_line_eV": 2.74, "relaxation_energy_eV": 1.68, "mean_phonon_energy_meV": 66, "huang_rhys_factor": 25.6, "classical_barrier_to_nonradiative_capture_eV": 0.17, "emission_peak_if_radiative_eV": 1.06, "emission_width_at_300_K_eV": 0.85}}}}, "agreement": "This defect has no settled list of stable charges in HSE06 or DD-RSH-CAM, so the functionals aren't compared on those, or on whether it has donor or acceptor levels. Of the levels that can be compared, (−1/−2) differs most: r²SCAN and DD-RSH-CAM put it 83% and 68% of the way up their gaps, and differ by 15% of the gap. These results aren't independent: the hybrids start from r²SCAN's structures and spins, or from each other's, and try no other charge, and r²SCAN takes HSE06's band edges. At a charge of +4 their spins differ, with a net moment of 0 μB in r²SCAN, 4 μB in HSE06 and 4 μB in DD-RSH-CAM.", "formation_energy_from_the_elements_in_mid_gap": {"about": "The guest comes from its element at 0 K, and any atom that it replaces returns to its own, so no compound limits their chemical potentials. The Fermi level is in the middle of HSE06's gap, and each method has its own lowest charge there. The elements have r²SCAN's structures and magnetic orders in each method, but for weak moments and moves worth under 0.05 eV, and any change that r²SCAN found in a larger supercell is added in each. Unless it's noted otherwise, the r²SCAN and rev-vdW-DF2 values are VASP's, shifted by our DFT code's difference from it on single points in r²SCAN. The HSE06 value comes from the same code and supercells as its levels, with no dispersion forces. The rev-vdW-DF2 value comes from single points in VASP on r²SCAN's structures and spins, at each charge within 0.5 eV of the lowest in r²SCAN. HSE06's and rev-vdW-DF2's formation energies haven't been checked against measurements.", "r²SCAN": {"program": "VASP, shifted towards our DFT code", "charge": 0, "energy_eV": 8.47}, "HSE06": {"no_value": "It isn't settled in this method."}, "rev-vdW-DF2": {"program": "VASP, shifted towards our DFT code", "charge": 0, "energy_eV": 8.19}, "agreement": {"on_the_sign": "they agree", "spread_eV": 0.28, "spread_as_percent_of_the_mean_size": 3}}, "explaining_quantities": {"about": "These are for the first supercell, and the charges that came out stable, except those whose energy is only an estimate. Each functional relaxes from the last one's structure, and stops once it's predicted to gain under 8 meV more (16 in r²SCAN, after its first step), so distances may be a few hundredths of an Å off its own minimum, or still the last one's. One k-point can split bonds that should be equal, by as much as 6% for a soft centre in a narrow gap, and so a splitting of that size doesn't show a real distortion. A guest's move off its site may be false too. Orbitals are Kohn–Sham ones at the supercell's one k-point, which misses the band edges, and count from that functional's own valence-band top with no correction for the cell's charge, so they aren't transition levels. The nearest atoms needn't all be bonded.", "host_band_edges_on_r²SCAN's_structure_with_the_mean_potentials_aligned": {"r²SCAN": {"valence_band_top_eV": 0.0, "conduction_band_bottom_eV": 2.18}, "HSE06": {"valence_band_top_eV": -0.72, "conduction_band_bottom_eV": 2.58}}, "r²SCAN": {"moments_and_shares": "within VASP's atomic spheres", "nearest_atoms_of_the_replaced_atom_Å": {"O": [1.85, 1.99, 1.99, 1.99, 2.0, 2.27]}, "by_charge": {"+3": {"nearest_atoms_Å": {"O": [1.93, 1.93, 1.94, 1.95, 1.95, 2.0]}, "guest_off_its_site_Å": 0.16, "largest_move_of_a_host_atom_Å": 0.16, "the_cell's_moment_μB": 3, "moment_on_the_guest_μB": 0.84, "highest_filled_orbital": {"eV": -0.19, "percent_on_the_guest": 2}, "lowest_empty_orbital": {"eV": -0.03, "percent_on_the_guest": 33}}, "+2": {"nearest_atoms_Å": {"O": [1.92, 1.93, 1.96, 1.99, 1.99, 2.06]}, "guest_off_its_site_Å": 0.15, "largest_move_of_a_host_atom_Å": 0.11, "the_cell's_moment_μB": 2, "moment_on_the_guest_μB": 0.65, "highest_filled_orbital": {"eV": -0.13, "percent_on_the_guest": 29}, "lowest_empty_orbital": {"eV": 0.15, "percent_on_the_guest": 38}}, "+1": {"nearest_atoms_Å": {"O": [1.98, 1.98, 1.98, 1.99, 2.02, 2.1]}, "guest_off_its_site_Å": 0.14, "largest_move_of_a_host_atom_Å": 0.07, "the_cell's_moment_μB": 1, "moment_on_the_guest_μB": 0.36, "highest_filled_orbital": {"eV": -0.02, "percent_on_the_guest": 36}, "lowest_empty_orbital": {"eV": 0.3, "percent_on_the_guest": 40}}, "0": {"nearest_atoms_Å": {"O": [2.02, 2.03, 2.03, 2.03, 2.04, 2.1]}, "guest_off_its_site_Å": 0.14, "largest_move_of_a_host_atom_Å": 0.05, "the_cell's_moment_μB": 0, "highest_filled_orbital": {"eV": 0.03, "percent_on_the_guest": 37}, "lowest_empty_orbital": {"eV": 2.5, "percent_on_the_guest": 37}}, "-1": {"nearest_atoms_Å": {"O": [2.04, 2.05, 2.05, 2.05, 2.28, 2.3]}, "guest_off_its_site_Å": 0.11, "largest_move_of_a_host_atom_Å": 0.33, "the_cell's_moment_μB": 1, "moment_on_the_guest_μB": 0.61, "highest_filled_orbital": {"eV": 1.09, "percent_on_the_guest": 50}, "lowest_empty_orbital": {"eV": 2.37, "percent_on_the_guest": 54}}, "-2": {"nearest_atoms_Å": {"O": [2.03, 2.04, 2.06, 2.06, 2.46, 2.48]}, "guest_off_its_site_Å": 0.12, "largest_move_of_a_host_atom_Å": 0.52, "the_cell's_moment_μB": 0, "highest_filled_orbital": {"eV": 1.68, "percent_on_the_guest": 62}, "lowest_empty_orbital": {"eV": 2.7, "percent_on_the_guest": 1}}}}, "HSE06": {"moments_and_shares": "Hirshfeld's and Voronoi's, in our DFT code", "nearest_atoms_of_the_replaced_atom_Å": {"O": [1.8, 1.98, 1.99, 2.0, 2.0]}, "by_charge": {"+4": {"is_settled": false, "nearest_atoms_Å": {"O": [1.88, 1.89, 1.9, 1.91, 1.93, 1.95]}, "guest_off_its_site_Å": 0.16, "largest_move_of_a_host_atom_Å": 0.39, "the_cell's_moment_μB": 4, "moment_on_the_guest_μB": 1.03, "highest_filled_orbital": {"eV": -0.29, "percent_on_the_guest": 0}, "lowest_empty_orbital": {"eV": 0.85, "percent_on_the_guest": 30}}, "+2": {"is_settled": false, "nearest_atoms_Å": {"O": [1.86, 1.87, 1.91, 1.97, 1.98, 2.06]}, "guest_off_its_site_Å": 0.18, "largest_move_of_a_host_atom_Å": 0.15, "the_cell's_moment_μB": 2, "moment_on_the_guest_μB": 0.77, "highest_filled_orbital": {"eV": -0.22, "percent_on_the_guest": 2}, "lowest_empty_orbital": {"eV": 1.13, "percent_on_the_guest": 35}}, "+1": {"is_settled": false, "nearest_atoms_Å": {"O": [1.95, 1.97, 1.97, 1.98, 1.98, 2.1]}, "guest_off_its_site_Å": 0.17, "largest_move_of_a_host_atom_Å": 0.1, "the_cell's_moment_μB": 1, "moment_on_the_guest_μB": 0.41, "highest_filled_orbital": {"eV": -0.1, "percent_on_the_guest": 28}, "lowest_empty_orbital": {"eV": 1.27, "percent_on_the_guest": 37}}, "0": {"is_settled": false, "nearest_atoms_Å": {"O": [1.99, 2.02, 2.02, 2.03, 2.03, 2.1]}, "guest_off_its_site_Å": 0.17, "largest_move_of_a_host_atom_Å": 0.05, "the_cell's_moment_μB": 0, "highest_filled_orbital": {"eV": 0.0, "percent_on_the_guest": 28}, "lowest_empty_orbital": {"eV": 3.8, "percent_on_the_guest": 14}}, "-2": {"is_settled": false, "nearest_atoms_Å": {"O": [2.03, 2.04, 2.06, 2.06, 2.49, 2.5]}, "guest_off_its_site_Å": 0.13, "largest_move_of_a_host_atom_Å": 0.57, "the_cell's_moment_μB": 0, "highest_filled_orbital": {"eV": 1.57, "percent_on_the_guest": 60}, "lowest_empty_orbital": {"eV": 3.88, "percent_on_the_guest": 1}}}}, "DD-RSH-CAM": {"moments_and_shares": "Hirshfeld's and Voronoi's, in our DFT code", "nearest_atoms_of_the_replaced_atom_Å": {"O": [1.78, 1.98, 1.99, 2.0, 2.01]}, "by_charge": {"+4": {"is_settled": false, "nearest_atoms_Å": {"O": [1.87, 1.88, 1.94, 2.02, 2.02, 2.09]}, "guest_off_its_site_Å": 0.19, "largest_move_of_a_host_atom_Å": 0.2, "the_cell's_moment_μB": 4, "moment_on_the_guest_μB": 0.47, "highest_filled_orbital": {"eV": -0.29, "percent_on_the_guest": 22}, "lowest_empty_orbital": {"eV": 2.21, "percent_on_the_guest": 23}}, "+1": {"is_settled": false, "nearest_atoms_Å": {"O": [1.91, 1.98, 1.98, 2.02, 2.02, 2.1]}, "guest_off_its_site_Å": 0.19, "largest_move_of_a_host_atom_Å": 0.19, "the_cell's_moment_μB": 1, "moment_on_the_guest_μB": 0.21, "highest_filled_orbital": {"eV": -0.24, "percent_on_the_guest": 18}, "lowest_empty_orbital": {"eV": 2.34, "percent_on_the_guest": 19}}, "0": {"is_settled": false, "nearest_atoms_Å": {"O": [1.98, 2.02, 2.03, 2.03, 2.03, 2.1]}, "guest_off_its_site_Å": 0.17, "largest_move_of_a_host_atom_Å": 0.06, "the_cell's_moment_μB": 0, "highest_filled_orbital": {"eV": -0.08, "percent_on_the_guest": 25}, "lowest_empty_orbital": {"eV": 4.75, "percent_on_the_guest": 29}}, "-1": {"is_settled": false, "nearest_atoms_Å": {"O": [2.04, 2.04, 2.05, 2.05, 2.28, 2.34]}, "guest_off_its_site_Å": 0.11, "largest_move_of_a_host_atom_Å": 0.39, "the_cell's_moment_μB": 1, "moment_on_the_guest_μB": 0.66, "highest_filled_orbital": {"eV": 0.66, "percent_on_the_guest": 42}, "lowest_empty_orbital": {"eV": 4.46, "percent_on_the_guest": 54}}, "-2": {"is_settled": false, "nearest_atoms_Å": {"O": [2.05, 2.06, 2.07, 2.08, 2.51, 2.53]}, "guest_off_its_site_Å": 0.14, "largest_move_of_a_host_atom_Å": 0.62, "the_cell's_moment_μB": 0, "highest_filled_orbital": {"eV": 1.43, "percent_on_the_guest": 61}, "lowest_empty_orbital": {"eV": 4.88, "percent_on_the_guest": 1}}}}}, "structure": {"host": {"relaxed_in": "r²SCAN", "relaxed_by": "our DFT code", "cell": {"a": 3.972, "c": 4.113}, "sites": [["Ba", "1a", 0, 0, 0], ["Ti", "1b", 0.5, 0.5, 0.4818], ["O", "1b", 0.5, 0.5, 0.0394], ["O", "2c", 0.5, 0, 0.5223]], "starting_structure": "a measured one from the Crystallography Open Database"}, "defect_in_r²SCAN": {"supercell_vectors_Å": [[-3.972, -7.944, -4.113], [3.972, -7.944, 4.113], [-7.944, 3.972, 4.113]], "the_16_nearest_atoms_from_the_guest_by_charge_Å": {"+3": [["O", 0.01, 0.0, -1.93], ["O", -1.93, 0.0, 0.01], ["O", 0.01, -1.94, 0.02], ["O", 0.01, 1.95, 0.01], ["O", 1.95, 0.0, 0.02], ["O", 0.01, 0.0, 2.0], ["Ba", 1.99, -2.0, 2.01], ["Ba", 2.0, 2.0, 2.0], ["Ba", -2.0, 2.0, 2.02], ["Ba", -2.0, -1.99, 2.02], ["Ba", -1.98, -1.98, -2.13], ["Ba", -1.99, 1.98, -2.13], ["Ba", 1.99, 1.98, -2.14], ["Ba", 2.0, -1.99, -2.15], ["Ti", -0.03, 4.07, -0.13], ["Ti", 0.02, -4.07, -0.14]], "+2": [["O", -1.92, 0.0, 0.03], ["O", 1.93, 0.0, 0.03], ["O", 0.0, 0.0, -1.96], ["O", 0.01, -1.99, 0.01], ["O", 0.01, 1.99, 0.0], ["O", 0.01, 0.01, 2.06], ["Ba", 1.98, 1.99, 2.01], ["Ba", 1.98, -2.0, 2.01], ["Ba", -1.98, 2.0, 2.02], ["Ba", -1.99, -1.99, 2.02], ["Ba", -1.98, -1.97, -2.12], ["Ba", 1.98, -1.97, -2.13], ["Ba", 1.98, 1.97, -2.14], ["Ba", -1.99, 1.98, -2.12], ["Ti", 0.02, -4.03, -0.15], ["Ti", -0.03, 4.03, -0.15]], "+1": [["O", -1.98, 0.0, 0.02], ["O", 0.01, -1.98, 0.01], ["O", 0.01, 1.98, 0.01], ["O", 1.99, 0.0, 0.0], ["O", 0.01, 0.0, -2.02], ["O", 0.0, 0.01, 2.1], ["Ba", 1.98, -1.99, 2.0], ["Ba", 1.98, 1.99, 2.0], ["Ba", -1.99, 1.99, 2.01], ["Ba", -2.0, -1.99, 2.02], ["Ba", -1.97, -1.96, -2.11], ["Ba", -1.97, 1.97, -2.11], ["Ba", 1.97, -1.97, -2.12], ["Ba", 1.97, 1.96, -2.12], ["Ti", -0.01, -0.01, 4.02], ["Ti", 0.01, -4.03, -0.14]], "0": [["O", 0.01, 0.0, -2.02], ["O", -2.03, -0.01, 0.01], ["O", 0.0, -2.03, 0.01], ["O", 0.01, 2.03, 0.01], ["O", 2.04, 0.01, 0.0], ["O", 0.0, 0.0, 2.1], ["Ba", 1.98, -1.99, 2.0], ["Ba", 1.99, 1.99, 1.99], ["Ba", -1.99, 1.99, 2.0], ["Ba", -1.99, -2.0, 2.0], ["Ba", -1.97, -1.96, -2.1], ["Ba", -1.97, 1.96, -2.1], ["Ba", 1.97, 1.96, -2.11], ["Ba", 1.97, -1.97, -2.11], ["Ti", 3.99, -0.01, -0.14], ["Ti", -0.01, 3.99, -0.14]], "-1": [["O", -2.04, 0.0, 0.03], ["O", 2.05, 0.01, 0.01], ["O", 0.01, -2.05, 0.01], ["O", 0.01, 2.05, 0.03], ["O", 0.0, 0.0, -2.28], ["O", -0.01, -0.01, 2.3], ["Ba", 1.98, -1.97, 2.03], ["Ba", -1.96, 1.98, 2.05], ["Ba", 1.97, 1.98, 2.04], ["Ba", -1.97, -1.98, 2.04], ["Ba", 1.97, 1.96, -2.08], ["Ba", -1.97, -1.97, -2.07], ["Ba", -1.97, 1.96, -2.08], ["Ba", 1.97, -1.97, -2.09], ["Ti", -3.97, 0.0, -0.1], ["Ti", -0.01, 3.98, -0.09]], "-2": [["O", 2.03, -0.01, 0.01], ["O", -0.01, 2.04, 0.03], ["O", -0.01, -2.06, 0.0], ["O", -2.06, 0.0, 0.03], ["O", -0.11, -0.07, -2.46], ["O", -0.13, -0.09, 2.47], ["Ba", 1.92, 1.93, -2.06], ["Ba", 1.94, 1.96, 2.04], ["Ba", 1.95, -1.97, 2.03], ["Ba", -1.97, -1.97, 2.03], ["Ba", -1.96, 1.96, 2.05], ["Ba", 1.94, -1.96, -2.1], ["Ba", -1.95, 1.95, -2.1], ["Ba", -1.98, -1.98, -2.1], ["Ti", 3.95, -0.01, -0.11], ["Ti", -3.95, 0.01, -0.09]]}}}, "notes": {"on all the methods": ["By its imaginary polar vibration the perfect crystal would distort at 0 K, and these numbers are for the undistorted form.", "Charges from +4 to −2 were calculated, in a supercell of 60 atoms whose images lie 9.8 Å apart. There, at one mean-value k-point, away from Γ, VASP relaxed 72 defect structures with PBEsol, and then, with r²SCAN, the best at each charge that the defect held. A relaxation stops, often at its first step in the second functional, once it is predicted to gain under 4 meV more in the first or 8 meV in the second (16 after its first step), and that gain is counted. One that runs out of steps may have up to 50 meV left. The size correction (after Kumagai and Oba) uses a static permittivity taken as 21 to over 200 by axis. In our DFT code's perturbation theory with r²SCAN a polar vibration is imaginary, at 130i cm⁻¹, so the crystal has no static permittivity of its own, and that vibration is taken as real and very soft. Of the structures in PBEsol, 40 began from random distortions, at charges of +3, +2, +1, 0, −1 and −2. Where PBEsol left other forms near the best there, the lowest few were relaxed in r²SCAN too. Last, two in PBEsol began from the best structure of a nearby charge. That stage found no clearly lower state that is counted.", "With r²SCAN, VASP also ran the states that are stable or nearly so in a larger supercell, of 130 atoms whose images lie 12.6 Å apart, but at a charge of +3, a carrier that was held in the first cell didn't stay localised there by our test, which can be too strict. So they all keep the first cell's energies, of which that state's is less sure than usual.", "An electron that might trap itself beside it wasn't sought.", "Only the nearest neighbours are listed, so longer bonds may be left out.", "Every value leaves out spin–orbit coupling, which in r²SCAN hardly changes the host's gap. It is strong in the 5d shell of Pt, so any level or spin that involves that shell is less sure.", "The host was relaxed with its symmetry kept. On a coarser k-mesh that both codes took, VASP's gap with the supercell's PAW files differs from our DFT code's in HSE06 by −0.095 eV (−2.9%), and in DD-RSH-CAM by −0.104 eV (−2.4%). The conduction-band bottom is set by our DFT code's gap, so depths below it from VASP's cells would change by as much against VASP's own.", "DD-RSH-CAM's share of exact exchange comes from the electronic permittivity in r²SCAN, and wasn't made self-consistent. Fitted to the screening in the random-phase approximation on r²SCAN's bands, its inverse range is 1.45 Å⁻¹.", "The search can still miss a lower structure. In 91 settled defects of a random sample, twelve further random starting structures at each charge that they held lowered the least energy at some Fermi level by over 0.1 eV in 11, in r²SCAN's first supercell. The median of those falls was 0.4 eV (17% of the gap), and the largest 1.9 eV. Counting unstable charges too, 27 of 424 states fell by over 0.1 eV. This record's values include no such further random structures.", "To scale any error here, 0.1 eV is 3% of this crystal's gap in HSE06. The tests and other runs of ours that the methods' notes cite mostly used earlier builds of the programs."], "on r²SCAN": ["Aligned by the mean electrostatic potential, HSE06's valence-band top lies 0.73 eV below r²SCAN's, and its conduction-band bottom 0.40 eV above r²SCAN's, whose gap is 2.18 eV with the supercell's settings. Unless it is said below, a deep level stays put while those edges move, so its depth changes by that edge's shift.", "At a charge of 0, it has 6 O at 2.02 to 2.10 Å, where Ti had 6 O at 1.82 to 2.29 Å. At a charge of −1, with one unpaired electron and 59% of the atoms' spin on one Pt, it has 6 O at 2.04 to 2.30 Å, where Ti had 6 O at 1.82 to 2.29 Å. At a charge of +1, with one unpaired electron and 36% of the atoms' spin on one Pt, it has 6 O at 1.98 to 2.10 Å, where Ti had 6 O at 1.82 to 2.29 Å. At a charge of +2, with two unpaired electrons and 47% of the atoms' spin on one Pt and one O, it has 6 O at 1.92 to 2.06 Å, where Ti had 5 O at 1.82 to 1.99 Å. At a charge of −2, it has 6 O at 2.03 to 2.48 Å, where Ti had 6 O at 1.82 to 2.29 Å.", "At a charge of +1 the defect can capture an electron from the conduction-band bottom, which frees 2.41 eV. The atoms then move, by 0.9 amu^½ Å in mass-weighted distance, and give 0.63 eV to phonons, so the emission peaks at 1.77 eV. Of that relaxation, 0.32 eV is the correction for the cell's size, mostly for the ions' polarisation beyond it. The motion and its forces are only those within the cell. By the forces that set off that motion, the phonons' mean energy is 76 meV, and so the Huang–Rhys factor is 8.4. That makes the band 0.52 eV wide at half its height in the cold, and 0.54 eV at 300 K. The two states' parabolas cross 1.2 eV up, which is the classical barrier to capture without light. Any error in HSE06's gap passes into these energies. Stiff modes rule the phonons' mean energy, so the Huang–Rhys factor is a lower bound. This isn't the light of a transition within Pt's own d or f shells, which wasn't calculated. In our tests of an earlier version of this method in GaN, emission peaks were 0.15 to 0.9 eV too low, or 4 to 26% of its gap.", "Where Pt has a partly filled d or f shell, its levels are less sure, since r²SCAN misplaces such a shell.", "No formation energy is given at a charge of +4, where the spin that lay lowest in PBEsol had some of its charge in a band, so that the one that was kept may be an excited state.", "O₂ is taken as no richer than at 1000 K and 1 bar, and all else is at 0 K. With the Fermi level less than 0.76 eV above the valence-band top, or less than 0.60 eV below the conduction-band bottom, its energy is below zero, so it would form until it had pushed the Fermi level back.", "The level (+3/+2) lies inside r²SCAN's own valence band, and would leave the gap if it moved with that edge to HSE06's. The charges +2, +1 and −1 are stable by 0.10 eV at most, which is within this method's error, so they may not all be stable. Its structure at a charge of +3 isn't described here, and may differ by bonds that are broken or made. In such a compound of Ti, HSE06's gap may be too wide as well as too narrow, and the levels' depths err with it. The edges' error also passes into the formation energies of charged states, and of those with a shallow or localised carrier.", "The chemical potentials rest on energies at 0 K in r²SCAN, by our DFT code, of the elements, the host and any competing phases, each relaxed within its symmetry and searched for lower magnetic states in small cells. Those phases were picked from lists of known and predicted crystals by earlier calculations and learned potentials' estimates, so one may have been missed. Unmeasured cells that seem to be only the host with a little of the guest weren't counted.", "The potentials depend on a compound of which our lists have no measured structure. If it isn't really so stable, the defect would usually cost less."], "on HSE06": ["Our DFT code then relaxed the perfect cell and eleven of the defect's structures in HSE06, on the same lattice. The perfect cell's atoms moved by up to 0.03 Å, which gained 0.16 eV, and the defect's structures were given the same moves beforehand. The valence-band top and the gap of 3.35 eV are HSE06's by our DFT code for the crystal's own cell, whose atoms were relaxed likewise, but on a k-mesh and with its symmetry kept. That widened the gap by 0.04 eV.", "A charge of +4 isn't counted, since its last carriers may belong to the host, and stay near the defect only in so small a cell. But it may be a real state of the defect.", "At each structure's end our DFT code searched for a lower electronic state, with the net spin free. The atoms were held in that search, so it can miss a state that is lower only once they have moved. For the states that count it found none more than 0.03 eV lower.", "At a charge of +4 the defect was also relaxed from the structure and spin that it has in DD-RSH-CAM, which gave no clearly lower state that it holds tightly. At a charge of +3 the defect was also relaxed from the structure and spin that it has in DD-RSH-CAM, which gave no clearly lower state that it holds tightly.", "As the Fermi level rises through the gap, the defect's charge seems to go from +4 to +2, then +1, then 0, then −2. (+4/+2) isn't settled, and came out 0.23 eV above the valence-band top and 3.12 eV below the conduction-band bottom. It takes more than one electron at once, but there the charge +3 lies 0.08 eV higher, so near that a negative U isn't shown. (+2/+1) lies 0.48 eV above the valence-band top and 2.87 eV below the conduction-band bottom. (+1/0) lies 0.65 eV above the valence-band top and 2.70 eV below the conduction-band bottom. (0/−2) lies 2.46 eV above the valence-band top and 0.89 eV below the conduction-band bottom. It takes more than one electron at once, but there the charge −1 lies 0.01 eV higher, so near that a negative U isn't shown.", "Counting from the valence-band top, the study from r²SCAN's energies, in HSE06's gap of 3.31 eV on r²SCAN's structure, has (+3/+2) at 0.60 eV; (+2/+1) at 0.78 eV; (+1/0) at 0.90 eV; (0/−1) at 2.55 eV; (−1/−2) at 2.75 eV.", "At a charge of 0, it has 6 O at 1.99 to 2.10 Å, where Ti had 5 O at 1.77 to 2.00 Å. At a charge of +1, with one unpaired electron and 56% of the atoms' spin on one Pt and one O, it has 6 O at 1.95 to 2.10 Å, where Ti had 5 O at 1.77 to 2.00 Å. At a charge of +2, with two unpaired electrons and 76% of the atoms' spin on one Pt and two O, it has 6 O at 1.86 to 2.06 Å, where Ti had 5 O at 1.77 to 2.00 Å. At a charge of −2, it has 4 O at 2.03 to 2.06 Å, where Ti had 5 O at 1.77 to 2.00 Å (of which 1 O is now 2.49 Å away). At a charge of +4, with four unpaired electrons and 43% of the atoms' spin on one Pt and one O, it has 6 O at 1.88 to 1.95 Å, where Ti had 5 O at 1.77 to 2.00 Å.", "The defect's own relaxation in HSE06 gained 0.51 eV at +4, 0.27 eV at +3, 0.14 eV at +2, 0.05 eV at +1, 0.04 eV at 0, 0.05 eV at −1 and 0.12 eV at −2.", "The following capture's numbers are only for information, and aren't settled, since one of its two states isn't counted as stable. At a charge of −2 the defect can capture a hole from the valence-band top, which frees 2.45 eV. The atoms then move, by 2.7 amu^½ Å in mass-weighted distance, and give 0.95 eV to phonons, so the emission peaks at 1.50 eV. Of that relaxation, 0.28 eV is the correction for the cell's size, mostly for the ions' polarisation beyond it. The motion and its forces are only those within the cell. By the forces that set off that motion, the phonons' mean energy is 74 meV, and so the Huang–Rhys factor is 13. That makes the band 0.62 eV wide at half its height in the cold, and 0.66 eV at 300 K. The two states' parabolas cross 0.60 eV up, which is the classical barrier to capture without light. Any error in HSE06's gap passes into these energies. This capture is at the level (−1/−2), 2.45 eV above the valence-band top and 0.90 eV below the conduction-band bottom. That isn't among the levels above, since the state at a charge of −1 misses being stable by 0.01 eV where it comes nearest. In that state, with one unpaired electron and 62% of the atoms' spin on one Pt, it has 6 O at 2.04 to 2.32 Å, where Ti had 6 O at 1.77 to 2.34 Å.", "Where Pt has a partly filled d or f shell, its levels are less sure, since its starting structures and spins come from semilocal functionals, and a hybrid too can misplace such a shell. That near the valence-band top, and at so high a charge, (+4/+2) may not lie in the gap at all, given the error of the correction for the cell's size.", "The charge +1 is stable by only 0.09 eV, which is within this method's error, so it may not be stable at all. In such a compound of Ti, HSE06's gap may be too wide as well as too narrow, and the levels' depths err with it.", "The search can miss holes that are trapped on separate anions, and the hybrid was given a further start for them only where its notes say so, on one choice of atoms. So a state with several holes may lie lower than any here, by some tenths of an eV or more, which would move or add levels on the valence band's side."], "on DD-RSH-CAM": ["Our DFT code then relaxed the perfect cell and eleven of the defect's structures in DD-RSH-CAM, on the same lattice. The perfect cell's atoms moved by up to 0.04 Å, which gained 0.24 eV, and the defect's structures were given the same moves beforehand. The valence-band top and the gap of 4.31 eV are DD-RSH-CAM's by our DFT code for the crystal's own cell, whose atoms were relaxed likewise, but on a k-mesh and with its symmetry kept. That widened the gap by 0.05 eV. DD-RSH-CAM's share of exact exchange falls from 100% at short range to 18% at long range, which is the inverse of the crystal's electronic permittivity, and is half way between at 0.3 Å. Where a band edge is made of d levels whose shell isn't full, DD-RSH-CAM's gap can be far too wide: by 1 to 3 eV in the monoxides from MnO to NiO (Liu et al., 2020, J. Phys.: Condens. Matter 32, 015502). In our tests it is 0.7 eV too wide in TiO₂, whose shell is empty, and in LiCoO₂, whose cobalt has no moment, it is 6.5 eV where HSE06 gives 4.2.", "A charge of +4 isn't counted, since its last carriers may belong to the host, and stay near the defect only in so small a cell. But it may be a real state of the defect.", "At each structure's end our DFT code searched for a lower electronic state, with the net spin free. The atoms were held in that search, so it can miss a state that is lower only once they have moved. At a charge of +4 the state that counts is that search's, with four unpaired electrons, and lies 2.63 eV below the state with no net spin from which the search began, which is part of its gain on relaxing.", "At a charge of +4 the defect was also relaxed from the structure and spin that it has in HSE06, which gave no clearly lower state that it holds tightly. At a charge of +3 the defect was also relaxed from the structure and spin that it has in HSE06, which gave no clearly lower state that it holds tightly.", "As the Fermi level rises through the gap, the defect's charge seems to go from +4 to +1, then 0, then −1, then −2. (+4/+1) isn't settled, and came out 0.84 eV above the valence-band top and 3.48 eV below the conduction-band bottom. It takes more than one electron at once (negative U), and there the charge +3 lies 0.19 eV higher and +2 lies 0.03 eV higher. (+1/0) lies 1.04 eV above the valence-band top and 3.28 eV below the conduction-band bottom. (0/−1) lies 2.74 eV above the valence-band top and 1.58 eV below the conduction-band bottom. (−1/−2) lies 2.91 eV above the valence-band top and 1.41 eV below the conduction-band bottom.", "Counting from the valence-band top, the study from r²SCAN's energies, in HSE06's gap of 3.3 eV, has (+3/+2) at 0.60 eV; (+2/+1) at 0.78 eV; (+1/0) at 0.90 eV; (0/−1) at 2.55 eV; (−1/−2) at 2.75 eV. That puts (+3/+2) 2.70 eV, (+2/+1) 2.52 eV, (+1/0) 2.41 eV, (0/−1) 0.76 eV and (−1/−2) 0.56 eV below HSE06's conduction-band bottom.", "At a charge of 0, it has 6 O at 1.98 to 2.10 Å, where Ti had 5 O at 1.76 to 2.01 Å. At a charge of +1, with one unpaired electron and 63% of the atoms' spin on one O, it has 6 O at 1.91 to 2.10 Å, where Ti had 5 O at 1.76 to 2.01 Å. At a charge of −1, with one unpaired electron and 65% of the atoms' spin on one Pt, it has 6 O at 2.04 to 2.34 Å, where Ti had 6 O at 1.76 to 2.35 Å. At a charge of −2, it has 4 O at 2.05 to 2.08 Å, where Ti had 5 O at 1.76 to 2.01 Å (of which 1 O is now 2.53 Å away). At a charge of +4, with four unpaired electrons and 84% of the atoms' spin on four O and one Pt, it has 6 O at 1.87 to 2.09 Å, where Ti had 5 O at 1.76 to 2.01 Å.", "The defect's own relaxation in DD-RSH-CAM gained 2.91 eV at +4, 0.62 eV at +3, 0.38 eV at +2, 0.25 eV at +1, 0.04 eV at 0, 0.07 eV at −1 and 0.21 eV at −2.", "At a charge of −1 the defect can capture a hole from the valence-band top, which frees 2.74 eV. The atoms then move, by 2.6 amu^½ Å in mass-weighted distance, and give 1.68 eV to phonons, so the emission peaks at 1.06 eV. Of that relaxation, 0.32 eV is the correction for the cell's size, mostly for the ions' polarisation beyond it. The motion and its forces are only those within the cell. By the forces that set off that motion, the phonons' mean energy is 66 meV, and so the Huang–Rhys factor is 26. That makes the band 0.78 eV wide at half its height in the cold, and 0.85 eV at 300 K. The two states' parabolas cross 0.17 eV up, which is the classical barrier to capture without light. Any error in DD-RSH-CAM's gap passes into these energies. Stiff modes rule the phonons' mean energy, so the Huang–Rhys factor is a lower bound. This isn't the light of a transition within Pt's own d or f shells, which wasn't calculated. This hybrid's light, as it's calculated here, wasn't checked against measurement.", "Where Pt has a partly filled d or f shell, its levels are less sure, since its starting structures and spins come from semilocal functionals, and a hybrid too can misplace such a shell.", "The charge −1 is stable by only 0.08 eV, which is within this method's error, so it may not be stable at all.", "The search can miss holes that are trapped on separate anions, and the hybrid was given a further start for them only where its notes say so, on one choice of atoms. So a state with several holes may lie lower than any here, by some tenths of an eV or more, which would move or add levels on the valence band's side.", "No charge more positive than +4 was calculated, though it may reach one, so a level may be missing, and the formation energy too high."]}, "run_times": ["HSE06 single point, with a search for lower states, in our DFT code, 2 runs (60 atoms): 219 to 316 s each on 8 vCPUs (AMD EPYC).", "HSE06 relaxation, with a search for lower states, in our DFT code, 12 runs (60 atoms): 163 to 6,477 s each on 8 vCPUs (AMD EPYC, Intel Xeon).", "HSE06 band edges of the host in our DFT code (5 atoms): 8 s on 16 vCPUs (AMD EPYC).", "HSE06 relaxation of the host's own cell in our DFT code (5 atoms): 14 s on 8 vCPUs (AMD EPYC).", "HSE06 band edges of the host in our DFT code (5 atoms): 40 s on 8 vCPUs (Intel Xeon).", "DD-RSH-CAM single point, with a search for lower states, in our DFT code, 2 runs (60 atoms): 302 to 339 s each on 8 vCPUs (AMD EPYC, Intel Xeon).", "DD-RSH-CAM relaxation, with a search for lower states, in our DFT code, 13 runs (60 atoms): 299 to 21,630 s each on 8 vCPUs (AMD EPYC, Intel Xeon).", "DD-RSH-CAM band edges of the host in our DFT code (5 atoms): 9 s on 16 vCPUs (AMD EPYC).", "DD-RSH-CAM relaxation of the host's own cell in our DFT code (5 atoms): 21 s on 8 vCPUs (AMD EPYC).", "DD-RSH-CAM band edges of the host in our DFT code (5 atoms): 21 s on 8 vCPUs (AMD EPYC).", "HSE06 single point of a reference in our DFT code, 2 runs (1 to 2 atoms): 17 to 37 s each on 8 vCPUs (AMD EPYC).", "r²SCAN single point, with a search for lower states, in our DFT code, 7 runs (60 atoms): 33 to 136 s each on 8 vCPUs (AMD EPYC, Intel Xeon).", "r²SCAN single point of a reference in our DFT code, 2 runs (1 to 2 atoms): 3 to 24 s each on 8 vCPUs (AMD EPYC, Intel Xeon).", "G₀W₀ of the host in our DFT code (5 atoms): 34 s on 16 vCPUs (Intel Xeon).", "G₀W₀ of a doped supercell in our DFT code, 2 runs (60 atoms): 105 to 106 s each on 16 vCPUs (Intel Xeon)."]}